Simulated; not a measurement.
{"formula": "Ca2Pt4AgGa3", "space_group": "P-4m2", "property": "optical response and colour of a metal", "method": {"name": "r²SCAN", "program": "dft", "known_error": "In our tests on 21 metals, its reflectance near 633 nm missed the measured one by 4 percentage points in the median, but by 19 to 28 in copper, TiN and AuAl₂, and in an earlier test by 38 in VN."}, "notes": ["The spectrum is that of independent particles, without local fields or spin–orbit coupling. The free electrons' damping isn't calculated, but taken as 0.1 eV. The transitions between bands are smeared by 0.1 eV, and their lifetimes, which would smooth peaks and dips, are left out.", "A reflectance is a flat surface's at normal incidence, and the colour is that of its mirror reflection in daylight. They and ε are means over polarisations. The film is free-standing and has that mean ε, and the sunlight is AM1.5G. The sphere is far smaller than the wavelength, and a value for a range is a mean over photon energy.", "The lowest plasmon is taken as the first energy at which ε₁ rises through zero with an ε₂ under 2, or under 5 if that zero is sharp. The strongest peak of energy loss can lie far higher. Over 8 eV ε₁ often grazes zero, so the plasmon can be many eV wide, and another zero could have counted. Its energy hasn't been tested against measurement."], "values": {"unscreened_plasma_energy_of_free_electrons_eV": 4.33, "least_unscreened_plasma_energy_over_polarisations_eV": 4.13, "polarisation_of_plasmon_and_onset": "along c", "lowest_plasmon_eV": 11.35, "interband_onset_eV": null, "reflectance_percent": {"450 nm": 53, "550 nm": 60, "633 nm": 62, "650 nm": 62}, "permittivity_at_633_nm": {"ε1": -6.8, "ε2": 16}, "interband_ε2": {"0.5 eV": 78, "0.75 eV": 55, "1 eV": 37, "1.25 eV": 34, "1.5 eV": 24, "2 eV": 15, "3 eV": 8.7, "5 eV": 5.6}, "plasmonic_quality_−ε1/ε2_at_633_nm": 0.43, "colour_CIELAB": {"L*": 81, "a*": -1, "b*": 6, "C*": 6}, "sunlight_absorbed_by_an_opaque_piece_percent": 36, "daylight_through_a_10_nm_film_percent": 29, "width_of_hyperbolic_range_eV": 0.0, "absorption_of_a_small_sphere_in_water_um2_per_um3": {"400 to 700 nm": 23, "700 to 1350 nm": 4.7}, "mean_interband_ε2_from_800_to_2500_nm": 44}, "structure": {"cell": {"a": 4.102, "c": 11.22}, "sites": [["Ca", "2g", 0, 0.5, 0.2527], ["Pt", "1a", 0, 0, 0], ["Pt", "1b", 0.5, 0.5, 0], ["Pt", "2g", 0, 0.5, 0.6535], ["Ag", "1c", 0.5, 0.5, 0.5], ["Ga", "1d", 0, 0, 0.5], ["Ga", "2g", 0, 0.5, 0.8701]], "relaxed_in": "r²SCAN", "starting_structure": "a calculated one from the Alexandria database"}, "ground_state": {"method": "r²SCAN", "program": "dft", "energy_above_hull_meV_per_atom": 53, "magnetic_order": "none"}, "notes_on_the_results": {"notes": ["The free electrons' plasma energy is 4.33 eV (4.1 across c and 4.7 along c). The plasmon is given for light polarised along c, where the crystal conducts best. That polarisation's ε₁ first rises through zero at 4.15 eV, but with an ε₂ of 6.1 that is too damped to count as a plasmon. The lowest zero that is sharp, or has little loss, is the plasmon at 11.35 eV.", "For light polarised along c, the ε₂ of the transitions between bands is already over 1 at 0.3 eV, the lowest energy that is looked at, so no onset is given. A clear window, in which it stays under 1 just above the plasmon, is looked for only where the plasmon lies under 5 eV.", "At 633 nm, by axis, ε is −4.2 + 18i across c and −12 + 11i along c. Depending on the polarisation, it reflects 57% across c and 71% along c, a contrast of 14 points.", "The absorption of a small sphere of it in water has no strong, clear peak between 0.5 and 5 eV, but rises to 77 μm² per μm³ by 5 eV. The sphere's plasmon needs ε₁ near −3.5 and a small ε₂.", "From 6.08 eV to 7.17 eV, ε₁ is negative for one polarisation and positive for another, and that is the widest of several such stretches. But to count as hyperbolic it has to be larger in size than ε₂ in both, and no such range is 0.05 eV wide. Within that stretch it comes nearest at 6.68 eV, where ε is 0.36 + 4.1i across c and −0.87 + 3.4i along c."]}, "run_times": {"this_property": ["r²SCAN single point with independent-particle optics (10 atoms, 324 k-points, 162-point k-mesh for the optics, 165 bands, k·p interpolation between the k-points): 2.4 min on 4 vCPUs (AMD EPYC)."]}}